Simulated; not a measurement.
{"formula": "CsLuS2", "space_group": "P6_3/mmc", "property": "electric field gradients and quadrupole couplings", "method": {"name": "r²SCAN+rVV10", "program": "dft", "known_error": "In our tests on 74 crystals, 83 quadrupole couplings of various elements lay typically 10% from the measured ones, and within 25% four times in five, though small ones can be far off."}, "notes": ["The gradients are for atoms at rest. Vzz is the tensor's principal value of largest size. A coupling is the size of eQVzz/h, for the isotope's tabulated quadrupole moment Q (Stone, IAEA, INDC(NDS)-0833, 2021).", "Spin–orbit coupling is left out, which can move the gradients at and beside Lu. In our tests it moved some heavy elements' by next to nothing, and Bi's in Bi₂Se₃ by over half.", "The remaining notes are on the crystal's structure and ground state.", "The gap in r²SCAN+rVV10 is typically 20 to 30% too narrow, by our tests."], "values": {"sites": {"Cs": {"Vzz_1e21_V_per_m2": -19.8, "asymmetry": 0.0, "isotope": "133Cs", "quadrupole_coupling_size_MHz": 1.64, "highest_NQR_line_MHz": 0.352}, "Lu": {"Vzz_1e21_V_per_m2": 4.74, "asymmetry": 0.0, "isotope": "175Lu", "quadrupole_coupling_size_MHz": 400, "highest_NQR_line_MHz": 85.7}, "S": {"Vzz_1e21_V_per_m2": -0.47, "asymmetry": 0.0, "Vzz_axis": "along c", "isotope": "33S", "quadrupole_coupling_size_MHz": 0.793, "highest_NQR_line_MHz": 0.396}}}, "structure": {"cell": {"a": 3.97, "c": 15.961}, "sites": [["Cs", "2c", "1/3", "2/3", 0.25], ["Lu", "2a", 0, 0, 0], ["S", "4f", "1/3", "2/3", 0.5902]], "relaxed_in": "r²SCAN+rVV10", "starting_structure": "a calculated one from the Materials Project"}, "ground_state": {"method": "r²SCAN+rVV10", "program": "dft", "energy_above_hull_meV_per_atom": 0, "magnetic_order": "none"}, "notes_on_the_results": {"notes": ["By Löwdin's projections, S's p orbital along the axis of Vzz holds 1.58 electrons, and the two across it 1.59 each on average. These counts move charge from anions to cations, so they compare only between sites with like neighbours, and to about 0.03 electron. In our tests an imbalance of under 0.2 electron followed the gradient poorly."]}, "run_times": {"this_property": ["r²SCAN+rVV10 single point with electric field gradients (8 atoms, 300 k-points): 14 s on 4 vCPUs (AMD EPYC).", "r²SCAN+rVV10 single point (8 atoms, 300 k-points): 16 s on 4 vCPUs (AMD EPYC).", "Together these used 2.0 vCPU-minutes."]}}